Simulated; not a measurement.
{"formula": "LaIr3Si7", "space_group": "R-3c", "property": "orbital make-up of the electronic states", "method": {"name": "r²SCAN, with Löwdin's projections of the states", "program": "our DFT code", "known_error": "In our tests on 61 crystals, our DFT code and VASP agreed within 0.05 eV on a centre and 1 point on a share nine times in ten, but another choice of orbitals often changes a share by 10 to 60% of itself, and typically moves a centre by 0.1 eV, or by 0.3 for an early metal's d and 0.7 for a metal's p."}, "notes": ["Our DFT code projects the states on free atoms' orbitals, made orthogonal by Löwdin's method, and our own script averages over energy, so counts and shares are approximate.", "A shell's centre is the mean energy of the middle 80% of its filled states, over all its element's atoms, and its marks are the means around their 10% and 90% points. Its count includes its share of the bonds, so a formally empty shell has one too.", "Energies are from the valence-band top, and states are counted down to −12 eV, or −17 for La 5d and Si 3p. A shell may have gaps between its marks, so its centre is a mean and needn't be a level. Weight in a distant band can pull a mark far out, and the centre too.", "The shares of the highest filled and the lowest empty state are means over any states that are degenerate with them. Those within 0.3 eV can differ, since a flatter band nearby can outweigh that state.", "The rest of the states lies in shells that aren't named, such as most elements' outer s, or in no orbital, as between the atoms. Most metals' empty p shells aren't projected on, so their neighbours' counts and shares take in part of that weight.", "The d shell of La is wide enough to take in part of the neighbours' states, so its weight in the filled states can be too high.", "The f shell of La is empty in the free atom, so its count is mixed in from other states, and its weight in the filled states depends much on the projection.", "These states are calculated without spin–orbit coupling, which would split Ir 5d.", "The remaining notes are on the crystal's structure and ground state.", "In an intermetallic compound, boride, carbide or silicide of a transition metal, the gap in r²SCAN can be too wide as well as too narrow."], "values": {"filled_shells": {"La 5d": {"electrons_per_atom": 2.3, "centre_eV": -4.32, "lower_mark_eV": -9.5, "upper_mark_eV": -1.4}, "La 4f": {"electrons_per_atom": 0.3, "centre_eV": -2.74, "lower_mark_eV": -6.3, "upper_mark_eV": -0.6}, "Ir 5d": {"electrons_per_atom": 8.0, "centre_eV": -4.21, "lower_mark_eV": -6.9, "upper_mark_eV": -2.2}, "Si 3p": {"electrons_per_atom": 2.6, "centre_eV": -4.97, "lower_mark_eV": -10.1, "upper_mark_eV": -1.5}}, "shares_within_0.3_eV_of_the_valence_band_top_percent": {"Si 3p": 49, "Ir 5d": 12, "La 4f": 4, "La 5d": 3, "the rest": 32}, "shares_within_0.3_eV_of_the_conduction_band_bottom_percent": {"Si 3p": 41, "Ir 5d": 31, "La 5d": 9, "La 4f": 1, "the rest": 19}, "shares_of_the_highest_filled_state_percent": {"Si 3p": 56, "Ir 5d": 9, "La 5d": 5, "La 4f": 4, "the rest": 26}, "shares_of_the_lowest_empty_state_percent": {"Si 3p": 38, "Ir 5d": 33, "La 5d": 11, "the rest": 19}}, "structure": {"cell": {"a": 7.682, "c": 20.334}, "sites": [["La", "6b", 0, 0, 0], ["Ir", "18e", 0.3172, 0, 0.25], ["Si", "6a", 0, 0, 0.25], ["Si", "36f", 0.0111, 0.1991, 0.1382]], "relaxed_in": "r²SCAN", "starting_structure": "a calculated one from the Alexandria database"}, "ground_state": {"method": "r²SCAN", "program": "our DFT code", "energy_above_hull_meV_per_atom": 25, "magnetic_order": "none"}, "run_times": {"this_property": ["Our DFT code, r²SCAN single point with density of states (22 atoms, 5×5×5 k-mesh, 9×9×9 k-mesh for the density of states): 29 s on 16 vCPUs (AMD EPYC)."]}}